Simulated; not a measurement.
{"material": "A free film of anatase (I4₁/amd) TiO2 with (101) faces, 6 layers of cations thick, in a 2×1 cell, at its crystal's own lattice, bare, doped with 1 × (2 Ga for Ti and 1 O vacancy) in the cell", "series": ["A free film of anatase (I4₁/amd) TiO2 with (101) faces, 6 layers of cations thick, in a 2×1 cell, at its crystal's own lattice, bare, doped with 1 × (a dopant's neutral group) in the cell. What changes is the dopant.", "A free film of TiO2, 6 layers of cations thick, with 4 in each, at its crystal's own lattice, doped with 1 × (2 Ga for Ti and 1 O vacancy) in the cell. What changes is the phase and its face."], "method": "Plane-wave PAW DFT in VASP 6.6.1, with static nuclei and a 600 eV cutoff, on a neutral periodic film of Ti22Ga2O47 with 14 Å of vacuum and a dipole correction. It was cut from the crystal's r²SCAN+rVV10 structure (indexed on a cell of 3.775, 3.775 and 9.530 Å at 90.0°, 90.0° and 90.0°), with a face of 7.549 × 5.462 Å at 69.8°. Energies are on a 1×3 k-mesh that is shifted off Γ. Levels are on a 2×2 one with Γ, which can miss a band's edge, and so are HSE06's energies, as differences from r²SCAN+rVV10's. One-shot HSE06 is HSE06's energy and levels on r²SCAN+rVV10's orbitals, without self-consistency. There is no vibrational energy, substrate or electrode. The cell has 24 cation sites, 4 in each layer, so the dopants aren't dilute. At each depth the learned potential PET-MAD, with an electrostatic term of ours, searched their sites and surroundings, from the undoped film's r²SCAN+rVV10 structure. The dopants stay in the named layers of cations, or for an anion beside them, and anything that only balances their charge may lie about a layer further. The middle is only 2 layers under a face's, so it isn't the bulk. It is both central layers, which dopants may share, so the sign of the vacuum's step there can depend on which the search took. r²SCAN+rVV10 relaxed the lowest few, with every atom free and steps from PET-MAD, and the other functionals' values are single points on the lowest that keeps the phase, or failing that the lowest. For the solution energy the undoped film takes up 2 cations of β-Ga2O3 and gives off 2 cations of rutile TiO2. By our own mark, a doped film keeps its phase if the bonds of the half of its cations that lie furthest from the dopants are, as vectors, within 0.16 Å of the undoped film's on average.", "known_errors": ["r²SCAN+rVV10's segregation energies, against 4 estimated from annealed surfaces (Y in ZrO2 and Al2O3, Ca in MgO and Mg in Al2O3): 143% off on average (our mark is 50%), and 3 are too large in size; 4 of 4 have the right sign. This missed our marks. Their trends across dopants, and the solution energies, are unchecked.", "The crystals' ionisation energies in HSE06, one-shot or self-consistent, against 9 from photoemission on oxides and GaN: 7% off on average (our mark is 10%), and 3 are too large in size; the changes between them are 71% off (mark 50%), and 24 of 27 go the right way. This missed our marks.", "A search with twice the effort, from another seed, found a lower form, by over 0.05 eV a cell, in 3 of 35 of the dopants' depths that keep their phase. The largest gain was 1.05 eV a cell, or 70% of their mean solution energy.", "In PBEsol, Quantum ESPRESSO's energies for each area differ from VASP's by 1.1% on average, in 82 of our bare films.", "On average over the 83 of our bare TiO2 films that had both, one-shot HSE06 differs from self-consistent HSE06 by 1.2% in the energy for each area, -0.04 eV (-0.4%) in the ionisation energy and +0.40 eV (+10.1%) in the gap.", "All these functionals put the anatase, brookite and α-PbO₂-type crystals under rutile, but calorimetry has the first two 27 and 7 meV per cation over it (Ranade et al., 2002), so comparisons of TiO2's phases are biased against rutile.", "A dopant's own empty level may be further off. One-shot gaps are wider than self-consistent ones by 10% in TiO2, 32% in CeO2, and within 5% of them in our other compounds that had both.", "A doped film often has several nearly tied forms, and which is lowest can change the vacuum's step by 1 eV, or as much as its whole size."], "thickness_at_the_crystal's_density_nm": 2.11, "segregation_energy_eV_per_Ga": {"about": "The film's energy with the dopants there, over that with them in its middle.", "in the top layer": {"r²SCAN+rVV10": -0.358, "r²SCAN": -0.304, "PBEsol": -0.28, "LDA": -0.347, "one-shot HSE06": -0.238, "methods_agree_on_the_sign": "yes"}, "in the second layer": {"r²SCAN+rVV10": -0.006, "r²SCAN": -0.003, "PBEsol": -0.002, "LDA": -0.005, "one-shot HSE06": -0.002, "methods_agree_on_the_sign": "too close to tell"}}, "about_the_edges": "Against the vacuum beside each face. The film's own edges are its last filled and first empty levels, wherever in the film they lie.", "the_undoped_film's_own_edges_eV": {"r²SCAN+rVV10": {"top": {"ionisation_energy": 7.69, "electron_affinity": 5.09}, "bottom": {"ionisation_energy": 7.7, "electron_affinity": 5.1}, "gap": 2.6}, "one-shot HSE06": {"top": {"ionisation_energy": 8.38, "electron_affinity": 4.27}, "bottom": {"ionisation_energy": 8.39, "electron_affinity": 4.28}, "gap": 4.11}}, "about_the_sites": "Coordinations are Hoppe's effective ones, with their weighted bond lengths, and charges are Bader's. A vacancy's place is the undoped film's O site that is left over when the others are paired with the doped film's anions. Those often move so that two or more sites share the vacancy, and another of them, a few Å away, could then as well have been given.", "with_the_dopants": {"in the top layer": {"search": "PET-MAD relaxed 802 starts, of which 0 left the phase, and r²SCAN+rVV10 relaxed 1. Of PET-MAD's starts, 6 came from the forms that like dopants or hosts take.", "r²SCAN+rVV10_change_in_the_bonds_far_from_them_A": 0.01, "that_change_in_each_layer_from_the_top_A": [0.38, 0.07, 0.03, 0.01, 0.01, 0.01], "solution_energy_eV_per_Ga": {"r²SCAN+rVV10": 0.618, "r²SCAN": 0.619, "PBEsol": 0.609, "LDA": 0.584, "one-shot HSE06": 0.629, "methods_agree_on_the_sign": "yes"}, "change_from_the_undoped_film_in_the_top's_vacuum_over_the_bottom's_eV": {"r²SCAN+rVV10": -0.45, "r²SCAN": -0.46, "PBEsol": -0.43, "LDA": -0.43}, "the_film's_own_edges_eV": {"r²SCAN+rVV10": {"top": {"ionisation_energy": 7.25, "electron_affinity": 4.61}, "bottom": {"ionisation_energy": 7.71, "electron_affinity": 5.07}, "gap": 2.63}, "one-shot HSE06": {"top": {"ionisation_energy": 7.94, "electron_affinity": 3.8}, "bottom": {"ionisation_energy": 8.4, "electron_affinity": 4.26}, "gap": 4.14}}, "r²SCAN+rVV10_sites": [{"what": "Ga", "depth_under_the_top_layer_A": 0.43, "coordination": 5.0, "bond_A": 1.915, "bader_charge_e": 1.96}, {"what": "Ga", "depth_under_the_top_layer_A": -0.12, "distances_to_those_before_A": [2.77], "coordination": 3.9, "bond_A": 1.867, "bader_charge_e": 1.9}, {"what": "O vacancy", "depth_under_the_top_layer_A": -1.24, "distances_to_those_before_A": [2.16, 2.16]}]}, "in the second layer": {"search": "PET-MAD relaxed 802 starts, of which 0 left the phase, and r²SCAN+rVV10 relaxed 3. Of PET-MAD's starts, 6 came from the forms that like dopants or hosts take. The others ended +0.09 and +0.19 eV from this one.", "r²SCAN+rVV10_change_in_the_bonds_far_from_them_A": 0.01, "that_change_in_each_layer_from_the_top_A": [0.09, 0.55, 0.07, 0.02, 0.01, 0.0], "solution_energy_eV_per_Ga": {"r²SCAN+rVV10": 0.971, "r²SCAN": 0.92, "PBEsol": 0.888, "LDA": 0.926, "one-shot HSE06": 0.864, "methods_agree_on_the_sign": "yes"}, "change_from_the_undoped_film_in_the_top's_vacuum_over_the_bottom's_eV": {"r²SCAN+rVV10": -0.08, "r²SCAN": -0.08, "PBEsol": -0.08, "LDA": -0.08}, "the_film's_own_edges_eV": {"r²SCAN+rVV10": {"top": {"ionisation_energy": 7.64, "electron_affinity": 4.92}, "bottom": {"ionisation_energy": 7.73, "electron_affinity": 5.0}, "gap": 2.72}, "one-shot HSE06": {"top": {"ionisation_energy": 8.34, "electron_affinity": 4.1}, "bottom": {"ionisation_energy": 8.42, "electron_affinity": 4.19}, "gap": 4.23}}, "r²SCAN+rVV10_sites": [{"what": "Ga", "depth_under_the_top_layer_A": 3.94, "coordination": 5.0, "bond_A": 1.905, "bader_charge_e": 1.97}, {"what": "Ga", "depth_under_the_top_layer_A": 3.13, "distances_to_those_before_A": [2.85], "coordination": 4.9, "bond_A": 1.912, "bader_charge_e": 1.99}, {"what": "O vacancy", "depth_under_the_top_layer_A": 3.78, "distances_to_those_before_A": [2.08, 3.6]}]}, "in the middle": {"search": "PET-MAD relaxed 802 starts, of which 1 left the phase, and r²SCAN+rVV10 relaxed 3. Of PET-MAD's starts, 6 came from the forms that like dopants or hosts take. The others ended +0.11 and +0.11 eV from this one.", "r²SCAN+rVV10_change_in_the_bonds_far_from_them_A": 0.02, "that_change_in_each_layer_from_the_top_A": [0.03, 0.09, 0.55, 0.07, 0.02, 0.01], "solution_energy_eV_per_Ga": {"r²SCAN+rVV10": 0.977, "r²SCAN": 0.923, "PBEsol": 0.89, "LDA": 0.931, "one-shot HSE06": 0.867, "methods_agree_on_the_sign": "yes"}, "change_from_the_undoped_film_in_the_top's_vacuum_over_the_bottom's_eV": {"r²SCAN+rVV10": -0.05, "r²SCAN": -0.05, "PBEsol": -0.06, "LDA": -0.06}, "the_film's_own_edges_eV": {"r²SCAN+rVV10": {"top": {"ionisation_energy": 7.68, "electron_affinity": 4.84}, "bottom": {"ionisation_energy": 7.74, "electron_affinity": 4.91}, "gap": 2.84}, "one-shot HSE06": {"top": {"ionisation_energy": 8.38, "electron_affinity": 4.02}, "bottom": {"ionisation_energy": 8.44, "electron_affinity": 4.08}, "gap": 4.36}}, "r²SCAN+rVV10_sites": [{"what": "Ga", "depth_under_the_top_layer_A": 7.46, "coordination": 5.0, "bond_A": 1.901, "bader_charge_e": 1.97}, {"what": "Ga", "depth_under_the_top_layer_A": 6.6, "distances_to_those_before_A": [2.87], "coordination": 5.0, "bond_A": 1.919, "bader_charge_e": 1.99}, {"what": "O vacancy", "depth_under_the_top_layer_A": 7.29, "distances_to_those_before_A": [2.11, 3.67]}]}}, "r²SCAN+rVV10_structure_with_the_dopants_in_the_top_layer": {"cell_A": [[7.549, 0.0, 0.0], [1.887, 5.125, 0.0], [0.0, 0.0, 33.9]], "fractional_positions": {"O": "0.1827 0.2721 0.7931; 0.0294 0.8706 0.7713; 0.5402 0.8745 0.7711; 0.3568 0.5807 0.7553; 0.8629 0.5614 0.7479; 0.6985 0.1950 0.7247; 0.2183 0.1532 0.7222; 0.1130 0.5981 0.6900; 0.5892 0.6139 0.6871; 0.9588 0.1778 0.6639; 0.4576 0.1799 0.6615; 0.7817 0.8890 0.6477; 0.2783 0.8936 0.6440; 0.1333 0.4618 0.6196; 0.6427 0.4572 0.6192; 0.0275 0.8857 0.5858; 0.5359 0.8843 0.5850; 0.3885 0.4562 0.5597; 0.8891 0.4565 0.5587; 0.2114 0.1668 0.5429; 0.7105 0.1690 0.5419; 0.0699 0.7385 0.5162; 0.5668 0.7385 0.5159; 0.9630 0.1636 0.4822; 0.4609 0.1645 0.4821; 0.8194 0.7350 0.4560; 0.3190 0.7355 0.4556; 0.6415 0.4459 0.4392; 0.1415 0.4462 0.4391; 0.9979 0.0191 0.4127; 0.4987 0.0192 0.4126; 0.8914 0.4462 0.3792; 0.3915 0.4463 0.3791; 0.2480 0.0202 0.3524; 0.7480 0.0202 0.3523; 0.0709 0.7288 0.3362; 0.5708 0.7288 0.3361; 0.9261 0.3082 0.3089; 0.4259 0.3083 0.3089; 0.8165 0.7464 0.2769; 0.3163 0.7466 0.2768; 0.6751 0.3123 0.2484; 0.1750 0.3123 0.2484; 0.4958 0.0292 0.2261; 0.9958 0.0292 0.2261; 0.8488 0.6172 0.2070; 0.3489 0.6172 0.2069", "Ti": "0.2595 0.9669 0.7668; 0.1325 0.5014 0.7508; 0.6894 0.2551 0.6659; 0.1883 0.2588 0.6651; 0.0510 0.8141 0.6439; 0.5468 0.8209 0.6414; 0.6209 0.5288 0.5626; 0.1193 0.5332 0.5626; 0.9800 0.0931 0.5393; 0.4788 0.0946 0.5385; 0.5510 0.8076 0.4592; 0.0509 0.8094 0.4591; 0.9107 0.3703 0.4361; 0.4101 0.3706 0.4358; 0.4800 0.0922 0.3550; 0.9799 0.0927 0.3550; 0.8407 0.6496 0.3338; 0.3406 0.6496 0.3337; 0.4064 0.3871 0.2487; 0.9064 0.3873 0.2487; 0.7708 0.9292 0.2324; 0.2707 0.9292 0.2324", "Ga": "0.7739 0.9184 0.7577; 0.6110 0.5467 0.7417"}}, "run_times": ["a crystal's r²SCAN+rVV10 relaxation in VASP, with steps from PET-MAD, 2 runs (6 atoms): 218 to 370 s each on 8 vCPUs (AMD EPYC, Intel Xeon).", "a search of the faces with the learned potential PET-MAD, 4 runs (36 to 72 atoms): 168 to 471 s each on 16 vCPUs (AMD EPYC, Intel Xeon).", "a film's r²SCAN+rVV10 relaxation in VASP, with steps from PET-MAD (36 atoms): 1,035 s on 16 vCPUs (AMD EPYC).", "a film's r²SCAN+rVV10 relaxation in VASP, with steps from PET-MAD, 10 runs (71 to 72 atoms): 1,272 to 4,425 s each on 32 vCPUs (AMD EPYC, Intel Xeon).", "a search of the dopants' sites with the learned potential PET-MAD, 12 runs (71 atoms): 214 to 489 s each on 32 vCPUs (AMD EPYC, Intel Xeon).", "a search of the dopants' sites with the learned potential PET-MAD, 6 runs (71 atoms): 59 to 92 s each on 8 vCPUs (AMD EPYC, Intel Xeon).", "a film's single points in VASP, in r²SCAN+rVV10, r²SCAN, PBEsol and the LDA, with Bader's charges by critic2, 4 runs (71 to 72 atoms): 1,817 to 3,124 s each on 32 vCPUs (AMD EPYC).", "a film's one-shot HSE06 single point in VASP, after one in r²SCAN+rVV10, 3 runs (71 atoms): 2,268 to 2,785 s each on 16 vCPUs (AMD EPYC).", "a film's one-shot HSE06 single point in VASP, after one in r²SCAN+rVV10 (72 atoms): 1,336 s on 32 vCPUs (AMD EPYC).", "a crystal's single points in VASP, in r²SCAN+rVV10, r²SCAN, PBEsol and the LDA, with Bader's charges by critic2, 2 runs (6 to 12 atoms): 170 to 192 s each on 8 vCPUs (AMD EPYC).", "a crystal's one-shot HSE06 single point in VASP, after one in r²SCAN+rVV10, 3 runs (6 to 12 atoms): 215 to 351 s each on 8 vCPUs (AMD EPYC, Intel Xeon).", "a crystal's r²SCAN+rVV10 relaxation in VASP, with steps from PET-MAD (10 atoms): 542 s on 16 vCPUs (AMD EPYC).", "a crystal's single points in VASP, in r²SCAN+rVV10, r²SCAN, PBEsol and the LDA, with Bader's charges by critic2 (10 atoms): 196 s on 16 vCPUs (AMD EPYC)."]}